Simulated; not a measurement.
{"title": "Electromigration: the electrons' wind on Zr as it jumps into a vacancy of Zr2Si", "method": "Plane-wave PAW DFT, at 570 eV with a Fermi–Dirac smearing of 0.1 eV and no spin–orbit coupling, in a cell of 96 sites at the cold lattice. r²SCAN relaxed this named jump's ends, from shaken starts, and its path, by a nudged elastic band of five images that also tried three routes to the side, and searched its start and top for lower electronic states. Other routes through the crystal weren't searched here. On a spline through that band, and with no further relaxation, 11 images (half of them by symmetry) gave self-consistent Hamiltonians on 4×4×4 k-points, which the program projected on s, p and d orbitals on 2×2×2. The highest energy is that of a parabola through the top three. The wind is from our own script, and not from that program. It sets each Hamiltonian into the infinite crystal, solves for the scattered waves at the Fermi level (broadened by 0.06 eV) to all orders, fills them as a current would with one relaxation time for all, in both spins, and sums their work on the atom and its yielding neighbours. Between images it interpolates the Hamiltonians by a cubic, and takes more points of that wherever the force peaks. PBEsol and RPBE take the same path, scaled to each one's own volume of the crystal, and start from the same spin state. This is a jump in the bulk, whereas atoms in a thin line mostly move along its boundaries and faces.", "our tests": "From cells of 64 sites to ones of 108 or 125, r²SCAN's K changed by 1 to 11% for the own atoms of Al, Cu and Mo, by 9 µΩ·cm (over half of a value near zero) for Rh's, and by 40% for Ni in NiAl. From about 100 sites to twice as many, it changed by 7% for that jump and by 4% for one of Al in CuAl2. Twice as many images changed it by 2% or less for Mn in Cu and Nb in Al3Nb, by 3 and 12 µΩ·cm (17% and nearly all, of values near zero) for Ir in IrAl and Rh in RhSi, and by 6 to 48% for Co in Cu, Rh, Ir, W and Co2Si, whose electronic state seems to switch on the way. A band of 11 images changed it by at most 5% in five crooked jumps, and twice the broadening raised Mo's by 11%. On unrelaxed jumps in PBEsol, a rough second route through the program's own linear response gave the force at the top within about 15% in Cu and Al and 35% in Mo. The single relaxation time is untested, and matters most where electrons and holes nearly cancel.", "lab check": "This method missed its lab check. Against 14 firmly measured effective charges times resistivities, nearly all in noble or simple metals, the main method had the wrong sign in 1 (sodium, whose cold cell distorted), and erred by a factor of 1.7 on average, with a wrong sign counted as tenfold. Against 14 less certain ones it had the wrong sign in 4, and the factor was 3.3. In transition metals its sign was wrong in 3 of 4. Most measurements include the direct force, and laboratories differ severalfold. We found none for Ru, Mo, Rh, Ir, W or a compound.", "host": {"formula": "Zr2Si", "structure": "CuAl2 type", "space group": "I4/mcm (140)", "a, b and c in r²SCAN, Å": [6.627, 6.627, 5.302]}, "jump": {"sites": "from the Zr site to another", "length, Å": 3.38, "in units of a, b and c": [-0.32, 0.0, -0.5], "its path, in r²SCAN": "With its copies this jump leads only along chains. By itself it then carries matter only that way, so K along the jump needn't be that of the drift."}, "result": {"about": "K is the current's work over the whole jump, divided by the jump's length, the charge e and the current density. It's negative where the atom is pushed along the electrons' flow, towards the anode, and K over the metal's resistivity is the wind's part of this jump's effective charge Z*. The field's direct force isn't in it. An element's measured Z* combines all the jumps that carry it through the crystal, and a solute's also has the flow of vacancies around it.", "the wind's coefficient K, in µΩ·cm, for a current along the jump": {"r²SCAN": 12, "PBEsol": 128, "RPBE": 105}, "K with the Fermi level 0.05 eV lower and higher, in r²SCAN": [25, -1], "direction": "The direction is uncertain, as a value lies within 20 µΩ·cm of zero or changes sign with the Fermi level. K's real sign may be the opposite, since this method often had the wrong sign against the few, uncertain measurements in transition metals. This record's doubts may reach the sign too.", "K for other currents, over the jump's length in their direction, in r²SCAN": {"along c": 171, "across c": -243}, "the size of its mean force at 10 MA/cm², in r²SCAN, eV/µm": 0.012, "the highest energy over the start, with no current, eV": {"r²SCAN": 2.91, "PBEsol": 2.72, "RPBE": 2.67}, "rates": {"about": "The common logarithm of (kT/h) exp(−E/kT), per second, for this jump once the vacancy is there, with the highest energy as E. The prefactor is assumed, so it may be a power of ten or two off. In our tests, larger cells changed such barriers by up to 7%, or by up to about 2.5 powers of ten at 105 °C.", "105 °C": {"r²SCAN": -25.9, "PBEsol": -23.4, "RPBE": -22.7}, "400 °C": {"r²SCAN": -8.6, "PBEsol": -7.2, "RPBE": -6.8}}}, "along the path, in r²SCAN": {"the atom's progress along the jump at each image, Å": [-0.05, 0.24, 0.57, 0.94, 1.32, 1.69, 2.06, 2.44, 2.81, 3.14, 3.43], "energy at each image, eV": [0.0, 0.3, 1.07, 2.01, 2.68, 2.91, 2.68, 2.01, 1.07, 0.3, 0.0], "K in each stretch between images, µΩ·cm": [-84, 9, 63, 94, -45, -45, 94, 63, 9, -84], "its nearest atoms in r²SCAN, Å": {"at the start": ["1 Si at 2.80", "1 Si at 2.82", "1 Si at 2.83", "1 Si at 2.84", "1 Zr at 2.98", "1 Zr at 3.11", "1 Zr at 3.20", "2 Zr at 3.34"], "at the top": ["1 Si at 2.61", "2 Zr at 2.81", "2 Zr at 3.02"]}, "its moment at each image, μB": [0.2, 0.3, 0.2, 0.0, 0.0, 0.0, 0.0, 0.0, 0.2, 0.3, 0.2], "the whole defect's resistivity, µΩ·cm per at.%": {"by our script, with Ziman's formula, along the jump": {"at the start": 57.3, "at the middle image": 91.0}, "at the start, as a mean over directions": {"by that formula": 77.9, "by the program's own solver, in r²SCAN": 73.2}}}, "doubts": ["Some of these results are doubtful; see the notes after them."], "series": ["The electrons' wind on the host atoms in conductors for wiring"], "structures, in r²SCAN": {"crystal": {"primitive vectors, Å": [[0.0, 0.0, -5.3025], [3.3133, -3.3133, -2.6512], [-3.3133, -3.3133, 2.6512]], "atoms, Å": ["Zr 1.0452 -2.2681 -2.6512", "Zr -1.0452 -2.2681 0", "Zr 1.0452 -4.3585 -5.3025", "Zr -1.0452 -4.3585 -2.6512", "Si 0 0 -1.3256", "Si 0 0 -3.9768"], "supercell, in primitive vectors": [[0, 2, 2], [-2, 2, -2], [-1, 0, 2]]}, "the jump's two sites, Å": [[1.0452, -2.2681, -2.6512], [-1.0452, -2.2681, -5.3025]], "the atom and its nearest at the start, from its first site": ["Zr 0.016 0 0.051", "Si 2.268 -1.05 1.332", "Si -1.041 2.276 1.329", "Si 2.245 -1.047 -1.339", "Si -1.044 2.243 -1.333", "Zr -2.091 -2.107 0.052", "Zr 1.22 1.22 2.649", "Zr 1.225 1.226 -2.651", "Zr -2.092 0.001 2.635", "Zr 0.004 -2.094 2.658", "Zr -0.062 -2.028 -2.651", "Zr 1.209 -3.299 -0.006", "Zr -3.287 1.197 -0.017", "Zr 3.315 1.215 -0.002", "Zr 1.226 3.311 -0.002", "Si 2.27 -1.048 3.985", "Si -1.045 2.271 3.978", "Si -1.04 -4.359 1.332", "Si -1.044 -4.335 -1.34", "Si -4.334 -1.046 -1.333", "Si -4.367 -1.049 1.329"], "the atom and its nearest at the top, from its first site": ["Zr -1.046 -0.118 -1.326", "Si -1.046 2.491 -1.325", "Zr -2.194 -2.254 0.085", "Zr 0.104 -2.253 -2.737", "Zr -3.347 1.278 0.033", "Zr 1.258 1.279 -2.683", "Si -4.275 -1.015 -1.327", "Si 2.185 -1.016 -1.323", "Si -1.051 2.269 -3.938", "Si -1.04 2.271 1.287", "Zr -2.101 0.003 2.615", "Zr 0.01 0.003 -5.268", "Zr 1.185 -3.293 -0.01", "Zr -3.277 -3.295 -2.642", "Si -1.045 -4.397 -1.325", "Si -4.348 -1.056 -3.985", "Si 2.257 -1.056 1.333", "Zr -3.326 3.35 -2.652", "Zr 1.236 3.35 0", "Si -4.384 -1.044 1.33", "Si 2.293 -1.043 -3.981"]}, "notes_on_the_results": {"doubts": ["The search found moments, which the wind's runs have, but the path was relaxed without them."]}, "run_times": ["r²SCAN relaxation of the perfect crystal (6 atoms): 19 s on 8 vCPUs (Intel Xeon).", "r²SCAN relaxations and nudged elastic band in the DFT code (95 atoms): 7,059 s on 16 vCPUs (Intel Xeon 6975P-C).", "r²SCAN single points along a jump, with their models in local orbitals, in the DFT code, in which at least one calculation stopped for want of memory (96 atoms): 1,360 s on 16 vCPUs (Intel Xeon 6975P-C).", "r²SCAN single points along a jump, with their models in local orbitals, in the DFT code (95 atoms): 543 s on one H100.", "PBEsol stresses of the perfect crystal, for its volume, in the DFT code (6 atoms): 87 s on 8 vCPUs (Intel Xeon).", "PBEsol single points along a jump, with their models in local orbitals, in the DFT code, in which at least one calculation stopped for want of memory (96 atoms): 667 s on 16 vCPUs (AMD EPYC 9755).", "PBEsol single points along a jump, with their models in local orbitals, in the DFT code (95 atoms): 216 s on one H100.", "RPBE stresses of the perfect crystal, for its volume, in the DFT code (6 atoms): 87 s on 8 vCPUs (Intel Xeon).", "RPBE single points along a jump, with their models in local orbitals, in the DFT code, in which at least one calculation stopped for want of memory (96 atoms): 916 s on 16 vCPUs (Intel Xeon 6975P-C).", "RPBE single points along a jump, with their models in local orbitals, in the DFT code (95 atoms): 257 s on one H100.", "r²SCAN residual resistivity in the DFT code, in which at least one calculation stopped for want of memory: 2,433 s on 16 vCPUs (AMD EPYC 9755).", "r²SCAN residual resistivity in the DFT code (95 atoms): 52 s on one H100."]}